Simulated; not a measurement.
{"formula": "CrNiB3", "space_group": "Cmcm", "property": "surface energy and work function", "of": {"face": "(1 1 0)", "termination": "half a plane of Cr, with half a plane of Cr at 0.43 Å and Ni at 0.83 Å beneath it as cut"}, "method": {"name": "r²SCAN on a slab", "program": "dft", "known_error": "In our r²SCAN tests on four faces of Fe and Ni, work functions were 0.25 to 1.0 eV too low, and Fe's mean surface energy matched measurement; other magnets' are untested."}, "notes": ["The slab was started in the crystal's magnetic order, and no other was tried at the face.", "The surface stress is rough: in our test on one face of a metal, it went from 0.8 to 1.9 N/m with the mesh and the thickness.", "The moments are sizes, for each element's outermost atoms, however deep those lie. Each is within a sphere whose radius is about 0.4 of its atom's shortest bond, so a change in that bond at the face changes the value by that alone.", "The cut isn't flat, but goes round some atoms.", "The cut breaks 45.8 Cr–B (2.27 to 2.34 Å), 22.9 Ni–B (2.12 to 2.19 Å), 7.6 Cr–Cr (3.03 Å), 7.6 Cr–Ni (2.78 Å) and 7.6 Ni–Ni (2.60 Å) bonds per nm², for the two new faces together.", "The slab is bare and stoichiometric. A learned potential (PET-OMat) chose its cut and starting positions, from which r²SCAN relaxed it. A reconstruction may have been missed, and no other thickness was tried.", "The remaining notes are on the crystal's structure and ground state.", "r²SCAN puts the magnetic metals Cr, Fe and Co too low in energy beside many of their compounds, so one that has been made can seem unstable, most of all where that element is among its competing phases.", "r²SCAN can give a metal moments that are too large, or that the real one lacks, and can choose the wrong order."], "values": {"surface_energy_J_per_m2": 2.74, "work_function_eV": 4.78, "tensile_surface_stress_averaged_over_directions_N_per_m": -0.4, "outer_atoms_move_out_from_slab_middle_A": {"Cr": -0.13}, "moment_within_spheres_of_topmost_atoms_μB": {"Cr": 2.68}, "their_moment_within_spheres_in_the_crystal_μB": {"Cr": 1.75}}, "structure": {"cell": {"a": 3.032, "b": 17.439, "c": 2.959}, "sites": [["Cr", "4c", 0, 0.0719, 0.25], ["Ni", "4c", 0, 0.7932, 0.25], ["B", "4c", 0, 0.3778, 0.25], ["B", "4c", 0, 0.4751, 0.25], ["B", "4c", 0, 0.6744, 0.25]], "relaxed_in": "r²SCAN", "starting_structure": "a calculated one, made by putting other elements into a structure from the Materials Project or the Crystallography Open Database and relaxing it with the learned potential PET-OMat", "slab": {"atoms": 80, "thickness_A": 11.9, "surface_cell": {"a": 2.96, "b": 17.7, "gamma": 90.0}}}, "ground_state": {"method": "r²SCAN", "program": "dft", "energy_above_hull_meV_per_atom": 6, "magnetic_order": "antiferromagnetic"}, "notes_on_the_results": {"notes": ["Another cut of this face gives 2.68 J/m²."]}, "run_times": {"this_property": ["The learned potential PET-OMat, first guess at the structure, which DFT may not use (20 atoms): 9 s on 4 vCPUs (Intel Xeon).", "The learned potential PET-OMat, screening and relaxations of candidate slabs, 5 runs: from 39 s (at most 96 atoms, 1 face) to 4.0 min (at most 170 atoms, 8 faces) on 16 vCPUs, summing to 8.2 min.", "r²SCAN relaxation in a fixed cell, 4 runs (spin-polarised, cell with vacuum): from 19 s (20 atoms, 156 k-points, 4 steps) to 3.4 min (80 atoms, 39 k-points, 6 steps) on 16 vCPUs, summing to 7.5 min.", "r²SCAN single point, 7 runs (spin-polarised): from 28 s (20 atoms, 1,368 k-points) to 2.9 min (80 atoms, 76 k-points, cell with vacuum) on 16 vCPUs, summing to 9.2 min.", "Together these used 6.6 vCPU-hours.", "These runs were for 4 cuts of its faces together."]}}